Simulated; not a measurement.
{"formula": "Pt7InSn2Bi2", "space_group": "I4/mmm", "property": "plasma frequency and Fermi velocity", "method": {"name": "r²SCAN", "program": "The DFT code and BoltzTraP2 26.3.1", "known_error": "In our tests on 28 metals, its plasma frequencies missed the measured ones by 13% in the median and were mostly too high, most of all in the magnets Fe and FeSn, at 1.7 and 2.6 times the measured."}, "notes": ["BoltzTraP2 interpolated the bands from 4000 irreducible k-points. The sums over the Fermi surface are at 300 K, without spin–orbit coupling. The plasma frequency is Drude's, unscreened. All electrons are taken to have one mean free path λ, which isn't calculated. Correlations that make electrons heavier are left out."], "structure": {"cell": {"a": 3.963, "c": 32.428}, "sites": [["Pt", "2a", 0, 0, 0], ["Pt", "4e", 0, 0, 0.2002], ["Pt", "8g", 0, 0.5, 0.0642], ["In", "2b", 0, 0, 0.5], ["Sn", "4e", 0, 0, 0.1194], ["Bi", "4e", 0, 0, 0.287]], "relaxed_in": "r²SCAN", "starting_structure": "a calculated one from the Alexandria database"}, "values": {"plasma_frequency_eV": 4.88, "rms_fermi_velocity_1e5_m_per_s": 6.4, "resistivity_times_mean_free_path_1e-16_ohm_m2": 14.6, "lowest_plasma_frequency_eV": 3.3, "highest_plasma_frequency_eV": 5.5, "resistivity_times_mean_free_path_along_best_axis_1e-16_ohm_m2": 11.7, "resistivity_times_mean_free_path_along_worst_axis_1e-16_ohm_m2": 28.9}, "ground_state": {"method": "r²SCAN", "program": "dft", "energy_above_hull_meV_per_atom": 91, "magnetic_order": "none"}, "notes_on_the_results": {"notes": ["The plasma frequency is 5.50 eV in the ab plane and 3.30 along c, with a root mean square of 4.88. On their own k-mesh, these sums have 0.47 states per eV and atom at the Fermi level.", "The resistivity times λ is 11.7 × 10⁻¹⁶ Ω m² in the ab plane and 28.9 along c, with a harmonic mean of 14.6."]}, "run_times": {"this_property": ["r²SCAN single point with band energies (12 atoms, 200 k-points, bands at 40 k-points): 46 s on 4 vCPUs (Intel Xeon).", "r²SCAN single point with band energies, 15 runs (12 atoms, 200 k-points): from 14 s (bands at 92 k-points) to 63 s (bands at 320 k-points) on 16 vCPUs, summing to 11 min.", "BoltzTraP2, band interpolation and Boltzmann transport, 5 runs (12 atoms, 11 bands): from 5 s (40 irreducible k-points) to 20 s (1,419 irreducible k-points) on 4 vCPUs (Intel Xeon), summing to 49 s.", "BoltzTraP2, band interpolation and Boltzmann transport (12 atoms, 11 bands, 4,000 irreducible k-points): 78 s on 32 vCPUs (Intel Xeon).", "Together these used 3.6 vCPU-hours."]}}